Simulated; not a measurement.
{"formula": "Sc3Zr2", "space_group": "C2/m", "property": "orbital make-up of the electronic states", "method": {"name": "r²SCAN, with Löwdin's projections of the states", "program": "our DFT code", "known_error": "In our tests on 61 crystals, our DFT code and VASP agreed within 0.05 eV on a centre and 1 point on a share nine times in ten, but another choice of orbitals often changes a share by 10 to 60% of itself, and typically moves a centre by 0.1 eV, or by 0.3 for an early metal's d and 0.7 for a metal's p."}, "notes": ["Our DFT code projects the states on free atoms' orbitals, made orthogonal by Löwdin's method, and our own script averages over energy, so counts and shares are approximate.", "A shell's centre is the mean energy of the middle 80% of its filled states, over all its element's atoms, and its marks are the means around their 10% and 90% points. Its count includes its share of the bonds, so a formally empty shell has one too.", "Energies are from the Fermi level, and states are counted down to −17 eV. A shell may have gaps between its marks, so its centre is a mean and needn't be a level. Weight in a distant band can pull a mark far out, and the centre too.", "Densities of states are of both spins, and are converged to about 5%, except beside narrow peaks and in dips. Those at the Fermi level are averaged over about 0.1 eV, so beside a steep edge they take in its tail.", "The rest of the states lies in shells that aren't named, such as most elements' outer s, or in no orbital, as between the atoms. Most metals' empty p shells aren't projected on, so their neighbours' counts and shares take in part of that weight.", "The d shell of Sc is wide enough to take in part of the neighbours' states, so its weight in the filled states and at the Fermi level can be too high.", "The remaining notes are on the crystal's structure and ground state.", "r²SCAN can give a metal moments that are too large, or that the real one lacks, and can choose the wrong order."], "caution": "The crystal's structure or ground state is in some doubt; see the notes after the results.", "structure": {"cell": {"a": 15.475, "b": 3.204, "c": 10.317, "beta": 108.88}, "sites": [["Sc", "4i", 0.0614, 0, 0.1608], ["Sc", "4i", 0.2457, 0, 0.7473], ["Sc", "4i", 0.3579, 0, 0.0678], ["Zr", "4i", 0.0478, 0, 0.6422], ["Zr", "4i", 0.35, 0, 0.5356]], "relaxed_in": "r²SCAN", "starting_structure": "a calculated one from the Alexandria database"}, "values": {"filled_shells": {"Sc 3d": {"electrons_per_atom": 1.8, "centre_eV": -0.93, "lower_mark_eV": -2.1, "upper_mark_eV": -0.2}, "Zr 4d": {"electrons_per_atom": 3.2, "centre_eV": -1.28, "lower_mark_eV": -2.4, "upper_mark_eV": -0.3}}, "states_at_the_fermi_level_per_eV_per_atom": 0.82, "mean_states_per_eV_per_atom_in_ranges_from_the_fermi_level": {"−1.5 to 0 eV": 1.23, "−0.3 to 0 eV": 1.1, "0 to 0.3 eV": 0.93, "0 to 1.5 eV": 1.41}, "shares_at_the_fermi_level_percent": {"Sc 3d": 50, "Zr 4d": 37, "the rest": 13}, "states_at_the_fermi_level_per_eV_per_atom_of_its_element": {"Sc 3d": 0.69, "Zr 4d": 0.76}}, "ground_state": {"method": "r²SCAN", "program": "our DFT code", "energy_above_hull_meV_per_atom": 36, "magnetic_order": "ferromagnetic", "kind_of_order_is_decided_in_this_method": false}, "notes_on_the_results": {"notes": ["Within 1.5 eV of the Fermi level the density of states, per eV and atom and averaged over about 0.1 eV, is highest (2.24) at the upper end of that range. Within 1.5 eV of the Fermi level it is lowest (0.82) at the Fermi level.", "The remaining notes are on the crystal's structure and ground state.", "Another structure of this formula, one built by analogy with a form of Sc₃Hf₂, in space group C2/c, lies 17 meV per atom below the crystal.", "The magnetic order is undecided, since the lowest states are too close to rank with confidence."]}, "run_times": {"this_property": ["Our DFT code, r²SCAN single point with density of states (10 atoms, 484 k-points, 3,087-point k-mesh for the density of states, spin-polarised): 3.0 min on 16 vCPUs (AMD EPYC)."]}}